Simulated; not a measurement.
{"formula": "Pb2Ti3O8", "space_group": "C2/m", "property": "point defect", "of": {"defect": "O vacancy", "site": ["O", "8j", 0.0905, 0.2273, 0.8908]}, "method": {"name": "r²SCAN+rVV10 supercell at one k-point, searched from several starting structures in PBEsol, corrected for its size, and set against HSE06's band edges", "program": "VASP 6.6.1, with our DFT code for the band edges and the permittivity, and pydefect 0.10.1 for the correction", "known_error": "Seven anion vacancies' levels were 0.6 eV from measured ones on average; formation energies were 0.5 eV off for Schottky and Frenkel pairs, nearly all in halides, and a like calculation of neutral oxygen vacancies was 0.8 eV off."}, "notes": ["In such a compound of Pb and Ti, HSE06's gap may be too wide as well as too narrow, and the levels' depths err with it. The edges' error also passes into the formation energies of charged states, and of those with a shallow or localised carrier.", "The remaining notes are on the crystal's structure and ground state.", "The gap in r²SCAN+rVV10 is typically 20 to 30% too narrow, by our tests."], "caution": "Some of these results are doubtful; see the notes after them.", "values": {"host_band_gap_eV": 2.81, "stable_charges": [2, 0], "further_charges_may_be_stable": true, "transition_levels": [{"charges": "+2/0", "above_valence_band_eV": 2.32, "below_conduction_band_eV": 0.5}], "formation_energy_with_fermi_level_at_valence_band_top_eV": {"+2": -2.33, "0": 2.3}, "formation_energy_with_fermi_level_in_mid_gap_eV": 0.48, "growth_for_these_energies": {"favours_the_defect": "most", "chemical_potentials_from_elements_at_0_K_eV": {"O": -2.85}, "in_equilibrium_with": ["the phases into which the crystal would decompose, in its place", "elemental Pb", "solid PbTiO₃ from the Materials Project", "solid PbTi₃O₇ from the Materials Project"]}, "opposite_growth": {"chemical_potentials_from_elements_at_0_K_eV": {"O": -1.1}, "in_equilibrium_with": ["the phases into which the crystal would decompose, in its place", "O₂ gas at 1000 K and 1 bar"], "adds_to_formation_energy_eV": 1.75}}, "structure": {"cell": {"a": 12.214, "b": 5.999, "c": 5.133, "beta": 109.71}, "sites": [["Pb", "4i", 0.2933, 0, 0.8368], ["Ti", "2a", 0, 0, 0], ["Ti", "4h", 0, 0.2591, 0.5], ["O", "4i", 0.0874, 0, 0.3974], ["O", "4i", 0.4022, 0, 0.5365], ["O", "8j", 0.0905, 0.2273, 0.8908]], "relaxed_in": "r²SCAN+rVV10", "starting_structure": "a calculated one, made by putting other elements into a structure from the Materials Project or the Crystallography Open Database and relaxing it with the learned potential PET-OMat"}, "ground_state": {"method": "r²SCAN+rVV10", "program": "our DFT code", "energy_above_hull_meV_per_atom": 39, "magnetic_order": "none"}, "notes_on_the_results": {"notes": ["Charges from +2 to 0 were calculated, in a supercell of 65 atoms whose images lie 9.7 Å apart. There, at one mean-value k-point, away from Γ, VASP relaxed eight defect structures with PBEsol, and then, with r²SCAN+rVV10, the best at each charge that the defect held. A relaxation stops, often at its first step in the second functional, once it is predicted to gain under 4 meV more in the first or 8 meV in the second, and that gain is counted. One that runs out of steps may have up to 50 meV left. The size correction (after Kumagai and Oba) uses a static permittivity of 27 to 83 by axis. Of three sites it is on the one that is lowest at a charge of +2, by 0.56 and 0.57 eV in PBEsol. Its other charges were started only there, and on another site its levels may differ.", "Aligned by the mean electrostatic potential, HSE06's valence-band top lies 0.37 eV below r²SCAN+rVV10's, and its conduction-band bottom 0.57 eV above r²SCAN+rVV10's, whose gap is 1.87 eV with the supercell's settings. These values leave out spin–orbit coupling, which narrows the ground state's gap by 0.06 eV. Unless it is said below, a deep level stays put while those edges move, so its depth changes by that edge's shift.", "The level (+2/0) takes more than one electron at once, but there the charge +1 lies 0.09 eV higher with its electron self-trapped (and its self-interaction taken out), so near that a negative U isn't shown.", "At a charge of +2, its 2 nearest Ti (at first 1.95 Å away) move about 0.3 Å outwards, and its nearest Pb (at first 2.30 Å away) moves about 0.1 Å outwards. At a charge of 0, its 2 nearest Ti (at first 1.95 Å away) move about 0.15 Å outwards, and its nearest Pb (at first 2.30 Å away) moves about 0.25 Å inwards.", "These energies put the crystal 39 meV per atom above its competing phases of other formulas, so it is taken as level with them, which narrows the chemical potentials' range or fixes them.", "The following capture's numbers are only for information, and aren't settled, since one of its two states is never stable. At a charge of +1 the defect can capture a hole from the valence-band top, which frees 2.41 eV. The atoms then move, by 1.8 amu^½ Å in mass-weighted distance, and give 0.70 eV to phonons, so the emission peaks at 1.70 eV. Of that relaxation, 0.31 eV is the correction for the cell's size, mostly for the ions' polarisation beyond it. The motion and its forces are only those within the cell. By the forces that set off that motion, the phonons' mean energy is 70 meV, and so the Huang–Rhys factor is 10. That makes the band 0.52 eV wide at half its height in the cold, and 0.56 eV at 300 K. The two states' parabolas cross 1.0 eV up, which is the classical barrier to capture without light. Any error in HSE06's gap passes into these energies. This capture is at the level (+2/+1), 2.41 eV above the valence-band top and 0.41 eV below the conduction-band bottom. That isn't among the levels above, since the state at a charge of +1 misses being stable by 0.09 eV where it comes nearest. In that state the electron traps itself. 64% of its orbital is on one Ti, with 14% on another Ti nearby. The first Ti's 6 bonds to O, of 1.92 to 2.05 Å, change by between −0.04 and +0.10 Å.", "No run was made at a negative charge, since the search stops where PBEsol shows no level of the defect's own for more electrons, so such a state isn't ruled out.", "With the Fermi level at the valence-band top, the formation energy is 0.07 eV at a charge of +1. By these runs that charge is never stable.", "O₂ is taken as no richer than at 1000 K and 1 bar, and all else is at 0 K. With the Fermi level less than 1.17 eV above the valence-band top its energy is below zero, so it would form until it had pushed the Fermi level back."]}, "run_times": {"this_property": ["Our DFT code, r²SCAN single point, 2 runs (13 atoms): 8 s (60 k-points) and 14 s (240 k-points) on 4 vCPUs (Intel Xeon 6975P-C).", "Our DFT code, r²SCAN single point with band energies, 3 runs (13 atoms): from 10 s (60 k-points, bands at 10 k-points) to 32 s (60 k-points, bands at 116 k-points) on 4 vCPUs, summing to 56 s.", "Our DFT code, HSE06 single point (13 atoms, 60 k-points): 39 s on 16 vCPUs (AMD EPYC).", "Our DFT code, r²SCAN DFPT Γ-point phonons, permittivity and Born charges with their ground state (13 atoms, 84 k-points, further k-points of its own for the field's response): 1.9 min on 4 vCPUs (Intel Xeon Platinum 8488C).", "pydefect, finite-size charge corrections, 10 runs: 2 to 6 s each on 4 vCPUs, summing to 25 s.", "Its runs, timed or not, include those on the perfect crystal, and any on an element, but not those behind its hull of competing phases."]}}